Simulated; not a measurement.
{"formula": "RbAg2FeV2O8", "space_group": "P-3", "property": "altermagnetism and spin splitting", "method": {"name": "r²SCAN+U (U = 2.5 eV on Fe and 1 eV on V)", "program": "dft", "known_error": "Its classing of a given order agreed with a second analysis for all 137 antiferromagnets in our tests, so it is as sure as the calculated order and structure."}, "notes": ["These values belong to the calculated collinear order, which may well not be the real one, and another order would have others.", "The remaining notes are on the crystal's structure and ground state.", "In our tests on oxides, the gap in r²SCAN with a U missed measured ones by 0.5 eV on average, and was about as often too wide as too narrow.", "r²SCAN+U can choose the wrong magnetic order, or give one to a crystal that really has none."], "values": {"is_altermagnet": false, "largest_spin_moment_within_a_sphere_μB": 4.03}, "measured": ["Measured: ordered moment 3.3 μB (for Fe, 1.5 K, neutron powder diffraction)."], "structure": {"cell": {"a": 5.465, "c": 7.428}, "sites": [["Rb", "1a", 0, 0, 0], ["Ag", "2d", "1/3", "2/3", 0.2673], ["Fe", "1b", 0, 0, 0.5], ["V", "2d", "1/3", "2/3", 0.7304], ["O", "2d", "1/3", "2/3", 0.9534], ["O", "6g", 0.0787, 0.332, 0.6572]], "relaxed_in": "r²SCAN+U (U = 2.5 eV on Fe and 1 eV on V)", "starting_structure": "a calculated one from the Materials Project"}, "ground_state": {"method": "r²SCAN+U", "program": "dft", "energy_above_hull_meV_per_atom": 0, "magnetic_order": "antiferromagnetic"}, "notes_on_the_results": {"notes": ["In the calculated order, spins are opposed in 2/3 of the Fe–Fe pairs at 5.46 Å and in all at 7.43 Å. The real crystal's pattern can be another.", "It isn't an altermagnet, since a translation takes one spin's atoms to the other's, which makes the two spins' bands the same at every k-point. None of the orders that were searched is one."]}}